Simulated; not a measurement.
{"formula": "Rb3LiTl4Br8", "space_group": "C2/m", "property": "electric field gradients and quadrupole couplings", "method": {"name": "r²SCAN+rVV10", "program": "dft", "known_error": "In our tests on 74 crystals, 83 quadrupole couplings of various elements lay typically 10% from the measured ones, and within 25% four times in five, though small ones can be far off."}, "notes": ["The gradients are for atoms at rest. Vzz is the tensor's principal value of largest size. A coupling is the size of eQVzz/h, for the isotope's tabulated quadrupole moment Q (Stone, IAEA, INDC(NDS)-0833, 2021). A site's number counts its element's sites in the structure's order.", "Spin–orbit coupling is left out, which can move the gradients at and beside Tl. In our tests it moved some heavy elements' by next to nothing, and Bi's in Bi₂Se₃ by over half.", "We haven't compared a gradient at Tl1, Tl2 and Tl3 with measurement, so the known error doesn't cover it.", "The remaining notes are on the crystal's structure and ground state.", "Without spin–orbit coupling, the gap in r²SCAN+rVV10 of a halide of Tl or Pb is typically about 10% too narrow.", "With spin–orbit coupling a gap in r²SCAN+rVV10 is usually too narrow, so it needn't be nearer the real one than the gap without."], "caution": "Some of these results are doubtful; see the notes after them.", "structure": {"cell": {"a": 16.104, "b": 9.3, "c": 9.34, "beta": 124.78}, "sites": [["Rb", "2a", 0, 0, 0], ["Rb", "4e", 0.25, 0.25, 0], ["Li", "2b", 0, 0.5, 0], ["Tl", "2c", 0, 0, 0.5], ["Tl", "2d", 0, 0.5, 0.5], ["Tl", "4f", 0.25, 0.25, 0.5], ["Br", "4i", 0.2548, 0, 0.7509], ["Br", "4i", 0.2521, 0, 0.2563], ["Br", "8j", 0.0021, 0.2757, 0.2303]], "relaxed_in": "r²SCAN+rVV10", "starting_structure": "a calculated one from the Alexandria database"}, "values": {"sites": {"Rb1": {"Vzz_1e21_V_per_m2": 2.15, "asymmetry": 0.9, "isotope": "87Rb", "quadrupole_coupling_size_MHz": 6.95, "highest_NQR_line_MHz": 3.91}, "Rb2": {"Vzz_1e21_V_per_m2": 1.48, "asymmetry": 0.61, "isotope": "87Rb", "quadrupole_coupling_size_MHz": 4.79, "highest_NQR_line_MHz": 2.54}, "Li": {"Vzz_1e21_V_per_m2": 0.055, "asymmetry": 0.2, "isotope": "7Li", "quadrupole_coupling_size_MHz": 0.053, "highest_NQR_line_MHz": 0.027}, "Tl1": {"Vzz_1e21_V_per_m2": -8.4, "asymmetry": 0.01}, "Tl2": {"Vzz_1e21_V_per_m2": 3.73, "asymmetry": 0.92}, "Tl3": {"Vzz_1e21_V_per_m2": 2.73, "asymmetry": 0.53}, "Br1": {"Vzz_1e21_V_per_m2": 4.78, "asymmetry": 0.08, "Vzz_axis": "along its bonds to Li and Tl", "isotope": "79Br", "quadrupole_coupling_size_MHz": 35.6, "highest_NQR_line_MHz": 17.8}, "Br2": {"Vzz_1e21_V_per_m2": 0.34, "asymmetry": 0.11, "Vzz_axis": "at 65° to its shortest bond (to Tl)", "isotope": "79Br", "quadrupole_coupling_size_MHz": 2.53, "highest_NQR_line_MHz": 1.27}, "Br3": {"Vzz_1e21_V_per_m2": 5.98, "asymmetry": 0.08, "Vzz_axis": "towards a neighbouring Li", "isotope": "79Br", "quadrupole_coupling_size_MHz": 44.6, "highest_NQR_line_MHz": 22.3}}}, "ground_state": {"method": "r²SCAN+rVV10", "program": "dft", "energy_above_hull_meV_per_atom": 66, "magnetic_order": "none"}, "notes_on_the_results": {"notes": ["By Löwdin's projections, Br1's p orbital along the axis of Vzz holds 1.84 electrons, and the two across it 1.86 each on average; Br2's p orbital along the axis of Vzz holds 1.86 electrons, and the two across it 1.85 each on average; Br3's p orbital along the axis of Vzz holds 1.85 electrons, and the two across it 1.86 each on average. These counts move charge from anions to cations, so they compare only between sites with like neighbours, and to about 0.03 electron. In our tests an imbalance of under 0.2 electron followed the gradient poorly.", "Where the asymmetry is near 1, Vzz's sign and axis say little."]}, "run_times": {"this_property": ["r²SCAN+rVV10 single point with electric field gradients (16 atoms, 4×4×4 k-mesh): 12 s on 16 vCPUs (Intel Xeon).", "r²SCAN+rVV10 single point (16 atoms, 4×4×4 k-mesh): 20 s on 16 vCPUs (Intel Xeon).", "Together these used 8.5 vCPU-minutes."]}}